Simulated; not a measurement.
{"formula": "Bi2ZrO5", "space_group": "Pnma", "property": "refractive index and optical absorption", "method": {"name": "r²SCAN by independent particles, moved to HSE06's gap, without excitons, local fields, phonons or spin–orbit coupling", "program": "dft", "known_error": "In our tests on 54 crystals with direct gaps over 1.2 eV, it missed the refractive index measured below the gap by 3% on average, while Abbe numbers were about a quarter too high, and absorption near the edge was often only half the measured."}, "notes": ["If p, d or f levels of Bi form a band edge, spin–orbit coupling mixes them, which can brighten a weak or forbidden transition, though not one that parity forbids, and can shrink the spread between polarisations.", "The onsets share the error of HSE06's gap. In our tests on 56 compounds of Tl, Pb or Bi, HSE06 without spin–orbit coupling missed the measured gap by 0.5 eV on average, and was usually too wide.", "The remaining notes are on the crystal's structure and ground state.", "The gap in r²SCAN is typically 20 to 30% too narrow, by our tests.", "With spin–orbit coupling a gap in r²SCAN is usually too narrow, so it needn't be nearer the real one than the gap without."], "caution": "Some of these results are doubtful; see the notes after them.", "values": {"refractive_index_at_long_wavelengths": 2.53, "electronic_permittivity": 6.39, "refractive_index_at_589_nm": 2.66, "refractive_index_at_589_nm_by_polarisation": {"along a": 2.71, "along b": 2.71, "along c": 2.55}, "birefringence_at_long_wavelengths": 0.143, "birefringence_at_589_nm": 0.167, "abbe_number": null, "onset_of_direct_absorption_at_1_per_μm_eV": 3.1, "onset_above_band_gap_eV": 0.7, "onset_of_direct_absorption_at_10_per_μm_eV": 3.66, "direct_absorption_at_589_nm_per_μm": 0, "efficiency_of_an_ideal_solar_cell_0.5_μm_thick_by_direct_absorption_percent": 3.7}, "structure": {"cell": {"a": 9.943, "b": 6.845, "c": 6.28}, "sites": [["Bi", "8d", 0.1731, 0.0003, 0.0208], ["Zr", "4c", 0.4978, 0.25, 0.9387], ["O", "4c", 0.2069, 0.25, 0.6632], ["O", "4c", 0.314, 0.25, 0.1345], ["O", "4c", 0.4917, 0.25, 0.587], ["O", "8d", 0.0843, 0.0308, 0.3464]], "relaxed_in": "r²SCAN", "starting_structure": "a calculated one from the Alexandria database"}, "ground_state": {"method": "r²SCAN", "program": "dft", "energy_above_hull_meV_per_atom": 53, "magnetic_order": "none"}, "notes_on_the_results": {"notes": ["Every transition is moved up by 0.50 eV, which makes the least direct gap 2.41 eV, as in HSE06. That is also its band gap.", "The transition across r²SCAN's least direct gap, at Γ, is forbidden or nearly so: its Kane energy 2|p|²/m is under 0.01 eV. The first transition at that point whose mean Kane energy is 1 eV or more lies 0.67 eV higher.", "Direct absorption that is under 1 per μm, but can still matter in a thick piece, begins at the least direct gap of 2.41 eV.", "Some polarisation reaches 1 per μm at 2.86 eV, and at 3.20 eV all of them do, a spread of 0.34 eV. By axis, it is first reached at 3.20 eV along a, 3.09 eV along b and 2.86 eV along c.", "Up to 9 eV, the mean ε₂, smoothed, has a peak of 9.1 at 6.2 eV.", "The mean index rises by 0.1133 from 656 to 486 nm, for an Abbe number of 14.6, which doesn't count, since the crystal absorbs at or near those wavelengths.", "Sunlight (AM1.5G) offers 7.4 mA/cm² above the band gap of 2.41 eV, of which a film 500 nm thick on a mirror, with no reflection at its front, absorbs 1.9. With only the radiative loss of a perfect absorber with that gap, a film's efficiency would be 3.7%.", "Spin–orbit coupling, which is left out, narrows the least direct gap by 0.40 eV, and may move the onsets by as much. The absorption at 589 nm could then be much stronger. A solar cell's efficiency could be far from this one.", "The remaining notes are on the crystal's structure and ground state.", "The ground state's band edges weren't searched for again with spin–orbit coupling, so its gap with that may be too wide."]}, "run_times": {"this_property": ["HSE06 single point with band energies (32 atoms, 24 k-points, bands at 1 k-point): 36 s on 16 vCPUs (AMD EPYC).", "r²SCAN single point with independent-particle optics, 2 runs (32 atoms, 36 k-points): 32 s (1 k-point for the optics, 65 empty bands) and 14 min (113 empty bands) on 4 vCPUs (AMD EPYC).", "Together these used 66 vCPU-minutes."]}}